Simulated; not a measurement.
{"formula": "PtIn6Ge2O9", "space_group": "Fm-3m", "property": "thermal expansion", "method": {"name": "the quasi-harmonic approximation to first order (Grüneisen's relation), by finite displacements in r²SCAN", "program": "The DFT code for the forces and stresses, with our own scripts for the phonons and their sums", "known_error": "In our test of r²SCAN on 31 insulators without moments, mostly simple and all bonded in three dimensions, the mean coefficient near 300 K was typically 9% from the measured one, and nine in ten were within 20%."}, "notes": ["The phonons are frozen waves at one special wavevector, in a supercell of 36 atoms, with the crystal pulled and pushed by up to 0.8%.", "The modes and the stiffness are kept as at 0 K, so above 300 K a real crystal's coefficient usually rises further than these do.", "The full quasi-harmonic approximation, which lets the crystal soften as it swells, tends to overshoot in insulators. Here the full approximation takes each frequency as a straight line in the strain. In our test on seven cubic crystals, a fifth to a third of its rise over the first-order value came from that simplification.", "In our test, a finer set of wavevectors typically moved the Grüneisen parameter of a group of modes by under 0.1, but by up to 0.4, and its mean frequency by up to 6%.", "The listed modes are at the volume of 0 K, and their Grüneisen parameters are for pressure from all sides. A single mode's is less sure than a group's, above all at a low frequency.", "Left out are defects, melting and other changes of phase, and any anharmonicity beyond the modes' shift with strain.", "A mean coefficient is over the directions, and at one temperature unless a range is named. The bulk moduli are Reuss's bound. Those at 0 and 300 K are the static lattice's at those temperatures' volumes, so they have only the softening that comes from swelling. The modes are grouped by frequency, and their Grüneisen parameters are weighted by heat capacity. Those, the thermal pressures and any compliances are at the volume of 0 K with zero-point motion, and the mean coefficient is the thermal pressure over three times the modulus there.", "The values leave out spin–orbit coupling.", "The remaining notes are on the crystal's structure and ground state.", "The gap of an oxide of Zn, Cd, In or tetravalent Sn in r²SCAN is often half the real one."], "structure": {"cell": {"a": 10.1}, "sites": [["Pt", "4a", 0, 0, 0], ["In", "24e", 0.2615, 0, 0], ["Ge", "8c", 0.25, 0.25, 0.25], ["O", "4b", 0.5, 0.5, 0.5], ["O", "32f", 0.3504, 0.3504, 0.3504]], "relaxed_in": "r²SCAN", "starting_structure": "a measured one from the Crystallography Open Database"}, "values": {"mean_linear_expansion_at_300_K_1e-6_per_K": 9.5, "mean_linear_expansion_by_temperature_1e-6_per_K": {"100 K": 5.4, "200 K": 8.3, "300 K": 9.5, "400 K": 10.1, "500 K": 10.4, "700 K": 10.7, "1000 K": 10.9, "1300 K": 11.0}, "mean_linear_expansion_from_300_to_1000_K_1e-6_per_K": 10.6, "fully_quasi_harmonic_expansion_at_300_K_1e-6_per_K": 10.0, "mean_gruneisen_parameter_at_300_K": 1.65, "mean_frequency_by_half_of_the_modes_cm-1": {"lower": 138, "upper": 456}, "gruneisen_parameter_by_half_of_the_modes": {"lower": 1.9, "upper": 1.3}, "part_of_mean_expansion_by_half_of_the_modes_1e-6_per_K": {"lower": 6.4, "upper": 3.1}, "thermal_pressure_at_300_K_MPa_per_K": 3.9, "zero_point_swelling_percent_of_volume": 0.62, "volume_at_300_K_Å3_per_atom": 14.48, "density_at_300_K_g_per_cm3": 7.48, "static_bulk_modulus_GPa": 140, "bulk_modulus_at_0_K_GPa": 136, "bulk_modulus_at_300_K_GPa": 133, "heat_capacity_at_constant_pressure_at_300_K_J_per_K_mol_atoms": 20.7, "specific_heat_at_300_K_J_per_g_K": 0.318, "calculated_wavevectors": [{"at": "L", "modes_as_cm-1_and_gruneisen_parameter": [[61, 1.4], [61, 1.4], [70, 1.9], [70, 1.9], [79, 0.7], [96, 1.2], [96, 1.2], [101, 2.0], [111, 2.0], [111, 2.0], [119, 1.5], [126, 3.6], [127, 3.3], [127, 3.3], [128, 1.1], [128, 1.1], [140, 1.5], [163, 1.8], [185, 2.4], [185, 2.4], [201, 2.04], [201, 2.04], [201, 1.42], [204, 2.27], [204, 2.27], [212, 1.39], [227, 2.05], [232, 1.7], [267, 1.59], [267, 1.59], [275, 1.74], [275, 1.74], [282, 1.71], [331, 1.69], [331, 1.69], [344, 1.46], [345, 0.99], [345, 0.99], [364, 1.13], [364, 1.13], [383, 0.69], [383, 0.84], [383, 0.84], [390, 0.9], [390, 0.9], [483, 1.08], [711, 1.26], [713, 1.28], [713, 1.28], [739, 1.26], [739, 1.26], [746, 1.25], [763, 1.09], [763, 1.07]]}]}, "measured": ["Measured: volume 14.14 Å³/atom (293 K, diffraction)."], "ground_state": {"method": "r²SCAN", "program": "dft", "energy_above_hull_meV_per_atom": 0, "magnetic_order": "none"}, "notes_on_the_results": {"notes": ["The wavevectors were chosen by the learned potentials PET-OMAD and PET-OMat, which give 10.4 and 12.7 × 10⁻⁶/K for the mean coefficient at 300 K, on structures that the potentials relaxed and DFT didn't. To judge by them, this set may miss the mean coefficient by 1.0 × 10⁻⁶/K.", "No mode at these wavevectors has a negative Grüneisen parameter.", "In DFT the crystal has no imaginary mode at the wavevectors that were calculated for these numbers, near the volume that zero-point motion gives it. It is stable throughout the zone in the learned potentials PET-OMAD and PET-OMat, on structures that the potentials relaxed and DFT didn't.", "A separate calculation of its harmonic spectrum, by frozen waves, found no imaginary mode at its own wavevectors."]}, "run_times": {"this_property": ["The learned potential PET-OMAD, relaxation, and quasi-harmonic phonons in supercells (18-atom unit cell): 95 s on 4 vCPUs (AMD EPYC).", "The learned potential PET-MAD, relaxation, and quasi-harmonic phonons in supercells (18-atom unit cell): 2.2 min on 4 vCPUs (AMD EPYC).", "The learned potential PET-OMat, relaxation, and quasi-harmonic phonons in supercells (18-atom unit cell): 1.8 min on 4 vCPUs (AMD EPYC).", "r²SCAN single point, 10 runs (18 atoms, 5×5×5 k-mesh): 13 to 22 s each on 4 vCPUs (Intel Xeon), summing to 2.5 min.", "r²SCAN single point, 14 runs (36 atoms, 60 k-points): 23 to 90 s each on 16 vCPUs, summing to 12 min.", "Together these used 3.8 vCPU-hours."]}}